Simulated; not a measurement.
{"material": "amorphous Zn₇₈W₁₅In₇ oxide", "nominal_atomic_percent": {"In": 3.0, "O": 57.17, "W": 6.42, "Zn": 33.4}, "how_its_cells_were_made": "The learned potential PET-MAD-S 1.6 cooled 6 melts of about 101 atoms (starting temperature 2200 to 2300 K) at 49 to 51 K/ps, with its pressure corrected to DFT's, to 45% of their starting temperature, and then to 300 K in a few ps. VASP, in r²SCAN+rVV10 without spin, then relaxed each glass's atoms and volume at 0 K. Springs kept the hot anions from pairing. So fast a quench leaves more disorder than a real glass has, and the composition may really crystallise or unmix.", "cell": "Number 4 of 6. One cell's values scatter about the glass's.", "atoms_in_the_cell": {"In": 2, "O": 58, "W": 7, "Zn": 34}, "structure": {"method": "A learned potential's quench, last relaxed in r²SCAN+rVV10 by our DFT code.", "cubic_cell_side_angstrom": 10.759, "positions_angstrom": {"In": [[4.71, 9.74, 9.86], [3.32, 0.77, 4.55]], "O": [[0.22, 5.65, 7.12], [1.81, 5.41, 9.2], [3.22, 6.81, 1.47], [1.4, 2.37, 9.6], [4.08, 2.28, 0.84], [0.7, 10.53, 8.71], [1.44, 2.85, 6.91], [5.77, 1.93, 3.09], [0.98, 9.3, 0.66], [2.18, 10.54, 6.06], [7.05, 7.02, 4.06], [10.33, 0.17, 3.2], [7.63, 9.72, 5.03], [2.02, 3.83, 0.97], [9.37, 1.48, 10.57], [5.98, 0.42, 0.26], [9.93, 6.04, 4.08], [4.9, 10.18, 5.13], [5.69, 8.04, 8.91], [6.84, 6.37, 1.47], [1.27, 1.23, 1.42], [4.59, 5.21, 10.25], [9.13, 8.39, 2.5], [1.75, 2.01, 4.15], [8.19, 9.41, 0.08], [9.99, 0.57, 6.34], [2.9, 8.63, 9.15], [0.15, 6.41, 1.62], [6.75, 4.4, 4.96], [8.26, 6.51, 6.73], [5.0, 5.04, 2.99], [0.2, 7.81, 9.12], [10.48, 3.32, 2.33], [10.36, 8.41, 5.18], [4.85, 10.6, 7.94], [3.33, 10.44, 2.67], [8.06, 0.88, 1.85], [2.11, 4.88, 4.14], [7.96, 8.98, 7.64], [7.58, 0.67, 8.91], [6.27, 5.62, 7.83], [7.12, 3.39, 0.04], [4.46, 7.72, 3.97], [2.69, 7.87, 6.44], [9.61, 2.99, 5.18], [3.54, 5.25, 6.69], [4.22, 3.02, 8.71], [2.97, 0.21, 10.33], [6.44, 9.35, 2.87], [8.07, 6.81, 9.54], [1.35, 8.33, 3.31], [6.69, 1.55, 6.46], [9.62, 4.73, 10.28], [5.11, 8.62, 0.77], [4.17, 2.34, 5.65], [7.92, 4.32, 2.58], [8.79, 3.47, 7.72], [5.88, 7.9, 6.24]], "W": [[10.52, 7.4, 3.01], [1.23, 9.14, 9.67], [2.41, 1.83, 0.2], [6.66, 5.42, 3.39], [7.82, 0.37, 10.66], [5.98, 8.84, 4.6], [7.15, 7.32, 8.1]], "Zn": [[3.21, 5.94, 3.13], [2.03, 6.37, 7.47], [4.87, 1.79, 7.42], [1.65, 3.45, 2.9], [1.0, 0.96, 7.2], [10.72, 1.42, 4.64], [9.23, 9.56, 6.25], [10.51, 5.9, 9.04], [2.71, 5.49, 0.14], [5.99, 2.46, 4.87], [8.78, 3.05, 9.58], [4.57, 4.99, 8.31], [4.92, 0.68, 1.94], [5.07, 6.73, 0.48], [8.49, 10.24, 3.27], [1.27, 10.23, 2.4], [4.23, 6.8, 5.79], [10.53, 3.82, 6.71], [3.74, 8.57, 2.24], [0.16, 4.46, 0.84], [7.08, 2.62, 1.89], [2.29, 3.65, 8.46], [2.73, 3.7, 5.56], [9.94, 6.75, 5.99], [7.85, 5.32, 0.18], [7.59, 4.65, 6.75], [7.12, 8.32, 1.35], [5.23, 3.35, 10.42], [10.02, 1.54, 1.73], [9.52, 4.15, 3.72], [3.55, 9.48, 7.09], [6.75, 10.51, 7.31], [8.57, 1.86, 6.59], [1.44, 8.87, 5.33]]}}, "density": {"method": "The volume that VASP's r²SCAN+rVV10 gave after the learned potential's quench.", "known_error": "It was 4% from the measured density (root mean square) in 45 oxide glasses and dense films.", "g_per_cm3": 6.22}, "thermal_conductivity": {"method": "Calculated by the harmonic theory of Allen and Feldman, in r²SCAN+rVV10 without spin, by our plane-wave PAW DFT code. That relaxed the cell's atoms again at its volume, to 0.003 eV/Å, and found its force constants by perturbation theory, at 500 eV and Γ. They were interpolated to 4×4×4 wavevectors, with the long-ranged forces of the Born charges. A mode's diffusivity sums its couplings to the others by the heat flux, and we gave that sum's delta function a Gaussian's standard deviation of 0.93 meV, which is four spacings of the lower half of the modes. The modes have Bose–Einstein statistics, and the structure is frozen at every temperature. Anharmonicity, the long free paths of sound waves, any electrons' heat and a film's interfaces are left out.", "known_error": "It usually reads low, and it failed its check on films. For about 55 bulk oxide glasses at room temperature, it gave a median 0.8 of the measured value, and 0.65 to 1.1 for eight in ten. About a quarter of those were measured as diffusivities, which we multiplied by our own heat capacities. For 19 oxide and nitride films the median was 0.8 too, but that range was 0.5 to 1.6, and it predicted the changes between one laboratory's films no better than assuming none. In–Zn and In–Ga–Zn oxides read 0.45 to 0.75, and no oxide of Hf or Zr could be checked. Other temperatures are nearly unchecked, and the cold values can be much lower still, as Si₃N₄'s was at 100 K.", "at_300_k_w_per_m_k": 0.692, "along_x_y_and_z_at_300_k_w_per_m_k": [0.634, 0.746, 0.696], "by_temperature_w_per_m_k": {"100 K": 0.427, "150 K": 0.538, "200 K": 0.611, "250 K": 0.659, "300 K": 0.692, "400 K": 0.732, "500 K": 0.754, "600 K": 0.767}}, "dielectric_response": {"method": "Perturbation theory in r²SCAN+rVV10 by our DFT code, on a shifted 2×2×2 mesh, with the ions' part from the harmonic modes at Γ. One soft mode can dominate that part in a cell.", "known_error": "These weren't themselves checked against measurements. In 356 oxide cells both constants were a median 2% above those of a method in VASP, whose static constant erred by about 25% against measured oxides. That one was 1.6 to 1.8 times too high for five of nine films with much La or Zr, and only 0.4 to 0.6 of the four highest measured constants, those of Nb₂O₅, SrTa₂O₆, LaLuO₃ and a bismuth borate.", "electronic_dielectric_constant": 4.17, "static_dielectric_constant": 15.7, "mean_born_charges_e": {"In": 3.47, "O": -2.04, "W": 5.35, "Zn": 2.18}}, "run_times": ["r²SCAN+rVV10 relaxation, perturbation theory with a field and Allen–Feldman sums in our DFT code (101 atoms): 574 s on 16 vCPUs (AMD EPYC)."]}